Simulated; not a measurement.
{"formula": "Mn7Co", "space_group": "Im-3m", "property": "vacancy", "of": {"defect": "Mn vacancy", "site": ["Mn", "6b", 0, 0.5, 0.5], "charge": 0}, "method": {"name": "r²SCAN supercell, relaxed in a fixed cell", "program": "dft", "known_error": "In 25 pure metals the vacancy's energy was 0.3 eV from the measured one on average and up to 1.1 eV off; no alloy or metallic compound was checked, and of magnetic compounds only two oxides, whose O vacancies were 0.3 and 0.9 eV too high."}, "notes": ["It is in a ferrimagnetic supercell of 64 atoms that repeats every 10.5 Å.", "An element's sites are numbered in the order in which the structure lists them.", "The remaining notes are on the crystal's structure and ground state.", "r²SCAN puts the magnetic metals Cr, Fe and Co too low in energy beside many of their compounds, so one that has been made can seem unstable, most of all where that element is among its competing phases.", "A non-collinear magnetic order, of which none was calculated, may be lower.", "r²SCAN can give a metal moments that are too large, or that the real one lacks, and can choose the wrong order.", "r²SCAN's large moments on Mn made several metals' volumes over 5% too large in our tests."], "caution": "Some of these results are doubtful; see the notes after them.", "structure": {"cell": {"a": 6.062}, "sites": [["Mn", "6b", 0, 0.5, 0.5], ["Mn", "8c", 0.25, 0.25, 0.25], ["Co", "2a", 0, 0, 0]], "relaxed_in": "r²SCAN", "starting_structure": "a calculated one from the Alexandria database"}, "values": {"formation_energy_with_its_atom_put_in_its_element_eV": 1.25, "the_same_with_no_atom_moved_eV": 1.59, "element_as": "antiferromagnetic δ-Mn (space group Im-3m, lower in r²SCAN than its usual form)", "change_of_net_moment_muB": 3.3}, "ground_state": {"method": "r²SCAN", "program": "dft", "energy_above_hull_meV_per_atom": 66, "magnetic_order": "ferrimagnetic"}, "notes_on_the_results": {"notes": ["Of the sites that DFT relaxed, the cheapest is Mn1.", "Relaxing moves the nearest atoms: 12 Mn by between 0.12 Å inwards and 0.05 Å outwards; 2 Co by 0.08 Å outwards.", "A learned potential (PET-OMat) gave DFT its first guess. It also pushed the atoms around this vacancy to look for other minima, and the lowest that it reached in that way led DFT to the form that counts. Such a search can miss a still lower one. A further site was relaxed only with that potential, which puts Mn2 higher, though it can misrank them.", "The crystal lies above a mixture that has elemental Mn, so Mn's chemical potential in it may be above the element's, which would raise the energy by as much.", "The remaining notes are on the crystal's structure and ground state.", "The crystal's relaxation moved far from the starting structure.", "The crystal's relaxation began in space group Fm-3m with 8 atoms in the primitive cell, and didn't keep that symmetry."]}, "run_times": {"this_property": ["The learned potential PET-OMat, relaxations of a supercell with a vacancy (63 atoms, 2 defect positions): 97 s on 16 vCPUs (AMD EPYC).", "r²SCAN relaxation in a fixed cell, 2 runs (3×3×3 k-mesh, spin-polarised): 3.8 min (64 atoms, 4 steps) and 9.5 min (63 atoms, 11 steps) on 16 vCPUs (AMD EPYC).", "r²SCAN single point, 2 runs (8 atoms, spin-polarised): 9 s (6×6×6 k-mesh) and 26 s (12×12×12 k-mesh) on 4 vCPUs (Intel Xeon).", "r²SCAN single point (63 atoms, 3×3×3 k-mesh, spin-polarised): 71 s on 16 vCPUs (Intel Xeon).", "r²SCAN single point (63 atoms, 6×6×6 k-mesh, spin-polarised): 17 min on 32 vCPUs (Intel Xeon).", "Together these used 13 vCPU-hours.", "Its runs, timed or not, include those on the perfect crystal, but not any shared ones behind its element's energy."]}}